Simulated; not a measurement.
{"formula": "TlInTe2", "space_group": "I4/mcm", "property": "spin–orbit splittings at the band edges", "method": {"name": "r²SCAN with spin–orbit coupling", "program": "dft", "known_error": "In our tests on 11 semiconductors with no atom heavier than tellurium, r²SCAN's split-off energies were typically 5% under the measured ones (in Carrier and Wei, arXiv:cond-mat/0403409), while its gaps are usually too narrow, and its spin splittings have had only one test against measurement (Sakano et al., arXiv:1205.3005)."}, "notes": ["The bands, and so the gap, were made self-consistent with spin–orbit coupling, with no atom moved.", "The crystal has an inversion, which with time reversal keeps every level twofold, so no band's spins are split.", "Coordinates of k are in the reciprocal axes of the conventional cell.", "The remaining notes are on the crystal's structure and ground state.", "Without spin–orbit coupling, a narrow gap in r²SCAN+rVV10 of a compound of Sb, Te, Hg or Tl can be too wide as well as too narrow."], "values": {"r²SCAN_gap_without_the_coupling_eV": 0.73, "r²SCAN_gap_with_the_coupling_eV": 0.64, "valence_top_at": "zone-boundary point k = (1, 0, 0)", "conduction_bottom_at": "near k = (0.5, 0.5, 0.26)", "valence_spin_splitting_meV": 0, "valence_spin_splitting_coefficient_α_eV_Å": 0, "conduction_spin_splitting_meV": 0, "conduction_spin_splitting_coefficient_α_eV_Å": 0}, "measured": ["Measured: band gap 0.86 eV (indirect)."], "structure": {"cell": {"a": 8.524, "c": 7.22}, "sites": [["Tl", "4a", 0, 0, 0.25], ["In", "4b", 0, 0.5, 0.25], ["Te", "8h", 0.1803, 0.6803, 0]], "relaxed_in": "r²SCAN+rVV10", "starting_structure": "a measured one from the Crystallography Open Database"}, "ground_state": {"method": "r²SCAN+rVV10", "program": "dft", "energy_above_hull_meV_per_atom": 0, "magnetic_order": "none"}, "notes_on_the_results": {"notes": ["Without the coupling, neither edge is a threefold level that lies clear of the other bands, so no split-off energy is given."]}, "run_times": {"this_property": ["r²SCAN single point, 2 runs (8 atoms): 5 s (32 k-points) and 13 s (144 k-points) on 4 vCPUs (AMD EPYC).", "r²SCAN single point with band energies, 6 runs (8 atoms, 5×5×5 k-mesh): from 9 s to 14 s (both of those: bands at 10 k-points) on 4 vCPUs (AMD EPYC), summing to 64 s.", "r²SCAN+SOC single point with band energies (8 atoms, 4×4×4 k-mesh, with a search for the band edges over many further k-points): 13 s on 16 vCPUs (AMD EPYC).", "Together these used 8.9 vCPU-minutes."]}}